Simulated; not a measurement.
{"formula": "Rb2MoS4", "space_group": "Pnma", "property": "Bader charges", "method": {"name": "r²SCAN+rVV10, with Bader's analysis of the density", "program": "our DFT code", "known_error": "In our tests on over 100 crystals, our DFT code's and VASP's mean charges of an element differed by 0.01 e in the median, and by about 0.3 e at most, in perchlorates, where our DFT code's match a calculation with all the electrons."}, "notes": ["Sites are numbered by element in the order of the structure's list, and are given only where an element's atoms differ by 0.05 e or more.", "A Bader charge is not an oxidation state: in a salt it's usually smaller, and in an alloy it also counts how the atoms share the space.", "Our own script averages the atoms' charges, and gives any maximum of the density on a bond between two like atoms of a non-metal or metalloid to those atoms.", "The remaining notes are on the crystal's structure and ground state.", "The gap in r²SCAN+rVV10 is typically 20 to 30% too narrow, by our tests."], "structure": {"cell": {"a": 9.619, "b": 6.964, "c": 12.34}, "sites": [["Rb", "4c", 0.0413, 0.25, 0.1654], ["Rb", "4c", 0.3404, 0.25, 0.8909], ["Mo", "4c", 0.2513, 0.25, 0.5733], ["S", "4c", 0.2128, 0.25, 0.3988], ["S", "4c", 0.4757, 0.25, 0.6084], ["S", "8d", 0.1544, 0.5032, 0.6446]], "relaxed_in": "r²SCAN+rVV10", "starting_structure": "a measured one from the Crystallography Open Database"}, "values": {"mean_charges_e": {"Rb": 0.84, "Mo": 1.62, "S": -0.82}, "charges_of_unlike_sites_e": {"S1": -0.83, "S2": -0.86, "S3": -0.8}, "mean_basin_volumes_Å3": {"Rb": 27.5, "Mo": 14.5, "S": 34.3}}, "ground_state": {"method": "r²SCAN+rVV10", "program": "our DFT code", "energy_above_hull_meV_per_atom": 0, "magnetic_order": "none"}, "run_times": {"this_property": ["Our DFT code, r²SCAN+rVV10 single point with Bader charges (28 atoms, 48 k-points): 26 s on 16 vCPUs (AMD EPYC)."]}}